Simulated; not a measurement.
{"formula": "C5H11Cl2NO2PtS", "space_group": "P1", "property": "Bader charges", "method": {"name": "r²SCAN+rVV10, with Bader's analysis of the density", "program": "our DFT code", "known_error": "In our tests on over 100 crystals, our DFT code's and VASP's mean charges of an element differed by 0.01 e in the median, and by about 0.3 e at most, in perchlorates, where our DFT code's match a calculation with all the electrons."}, "notes": ["Sites are numbered by element in the order of the structure's list, and are given only where an element's atoms differ by 0.05 e or more.", "A Bader charge is not an oxidation state: in a salt it's usually smaller, and in an alloy it also counts how the atoms share the space.", "Our own script averages the atoms' charges, and gives any maximum of the density on a bond between two like atoms of a non-metal or metalloid to those atoms.", "The values leave out spin–orbit coupling.", "The remaining notes are on the crystal's structure and ground state.", "In a crystal of molecules, the gap in r²SCAN+rVV10 was typically 35 to 45% narrower than by G₀W₀ in our tests.", "With spin–orbit coupling a gap in r²SCAN+rVV10 is usually too narrow, so it needn't be nearer the real one than the gap without."], "values": {"mean_charges_e": {"N": -1.05, "H": 0.2, "Pt": 0.51, "C": 0.35, "O": -1.24, "S": 0.18, "Cl": -0.55}, "charges_of_unlike_sites_e": {"H1": 0.09, "H2": 0.07, "H3": 0.66, "H4": 0.08, "H5": 0.42, "H6": 0.66, "H7": 0.12, "H8": 0.08, "H9": 0.43, "H10": 0.07, "H11": 0.1, "H12": 0.08, "H13": 0.08, "H14": 0.45, "H15": 0.08, "H16": 0.06, "H17": 0.08, "H18": 0.11, "H19": 0.08, "H20": 0.08, "H21": 0.08, "H22": 0.44, "C1": -0.17, "C2": 1.69, "C3": 1.69, "C4": 0.31, "C5": -0.16, "C6": -0.11, "C7": 0.01, "C8": -0.11, "C9": 0.32, "C10": 0.0}, "mean_basin_volumes_Å3": {"N": 10.2, "H": 5.1, "Pt": 20.8, "C": 8.0, "O": 17.5, "S": 18.2, "Cl": 30.4}}, "structure": {"cell": {"a": 7.159, "b": 8.296, "c": 8.798, "alpha": 74.87, "beta": 84.52, "gamma": 77.06}, "sites": [["N", "1a", 0.0002, -0.0009, -0.0033], ["N", "1a", 0.4044, 0.204, 0.7203], ["H", "1a", 0.0108, 0.5602, 0.7939], ["H", "1a", 0.1187, 0.1547, 0.1861], ["H", "1a", 0.101, 0.6724, 0.4587], ["H", "1a", 0.135, 0.4235, 0.9641], ["H", "1a", 0.1472, 0.9893, 0.9859], ["H", "1a", 0.1997, 0.5145, 0.2699], ["H", "1a", 0.2152, 0.1418, 0.5897], ["H", "1a", 0.2434, 0.743, 0.7869], ["H", "1a", 0.2934, 0.2777, 0.7689], ["H", "1a", 0.3471, 0.8764, 0.5376], ["H", "1a", 0.4043, 0.6054, 0.9346], ["H", "1a", 0.4197, 0.5685, 0.7418], ["H", "1a", 0.4715, 0.1182, 0.3609], ["H", "1a", 0.5146, 0.2691, 0.6994], ["H", "1a", 0.5908, 0.8191, 0.4758], ["H", "1a", 0.6402, 0.1053, 0.5002], ["H", "1a", 0.6813, 0.2824, 0.2072], ["H", "1a", 0.7832, 0.9876, 0.1721], ["H", "1a", 0.854, 0.4011, 0.2161], ["H", "1a", 0.9642, 0.1008, 0.3501], ["H", "1a", 0.9602, 0.6115, 0.9806], ["H", "1a", 0.9782, 0.8934, 0.9681], ["Pt", "1a", 0.4928, 0.9894, 0.8964], ["Pt", "1a", 0.885, 0.1974, 0.8176], ["C", "1a", 0.0008, 0.5083, 0.9209], ["C", "1a", 0.0343, 0.8121, 0.2555], ["C", "1a", 0.2764, 0.3767, 0.4719], ["C", "1a", 0.3452, 0.1956, 0.5674], ["C", "1a", 0.3866, 0.6649, 0.8096], ["C", "1a", 0.4918, 0.895, 0.5455], ["C", "1a", 0.4985, 0.0831, 0.4866], ["C", "1a", 0.8259, 0.3004, 0.1679], ["C", "1a", 0.9372, 0.988, 0.163], ["C", "1a", 0.9731, 0.1356, 0.2212], ["O", "1a", 0.0261, 0.7904, 0.4077], ["O", "1a", 0.1086, 0.7009, 0.1865], ["O", "1a", 0.2357, 0.4963, 0.5358], ["O", "1a", 0.2548, 0.3906, 0.3233], ["S", "1a", 0.5616, 0.7978, 0.7492], ["S", "1a", 0.8069, 0.3957, 0.9573], ["Cl", "1a", 0.4371, 0.1819, 0.0555], ["Cl", "1a", 0.5917, 0.7641, 0.1121], ["Cl", "1a", 0.7686, 0.4091, 0.5962], ["Cl", "1a", 0.9552, 0.9931, 0.6695]], "relaxed_in": "r²SCAN+rVV10", "starting_structure": "a measured one from the Crystallography Open Database"}, "ground_state": {"method": "r²SCAN+rVV10", "program": "our DFT code", "energy_above_hull_meV_per_atom": 162, "magnetic_order": "none"}, "notes_on_the_results": {"notes": ["The basins leave out 2% of the cell, where the density is under 0.001 electrons per bohr³."]}, "run_times": {"this_property": ["Our DFT code, r²SCAN+rVV10 single point with Bader charges (46 atoms, 90 k-points): 37 s on 16 vCPUs (AMD EPYC)."]}}